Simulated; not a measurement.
{"formula": "Rb2Li2PaTe4", "space_group": "C2/m", "property": "magnetic ground state among collinear orders", "method": {"name": "r²SCAN+rVV10", "program": "dft", "known_error": "On compounds of Ce, Yb and the actinides in our tests, it told rightly whether a magnet has a net moment or is an antiferromagnet in 29 of 41, and gave moments to 30 of 43 that have no magnetic order. Its competing phases and elements may have used any of our builds. Put on one zero, their energies agreed within 0.13 meV per atom in nine of ten, but about one magnetic run in fifty ended in another state."}, "notes": ["The moments are spins alone, and a site's is that within a sphere whose radius is about 0.4 of its atom's shortest bond.", "The values with spin–orbit coupling rest on a further run, with no atom moved and the spins started along c. All the others leave it out.", "Few compounds of Pa have been made, so a missing competing phase is likelier than usual.", "A partly filled 5f shell has several states in r²SCAN, and a calculation can end in one that is up to 0.1 eV per atom above the lowest, with another gap and another ranking of the magnetic orders.", "The moments on protactinium are the spins alone, without the orbital moment, which opposes the spin and is usually as large or larger. The real moments on protactinium, and their order, may be quite different, or they may vanish.", "The fillings of the 5f orbitals in these states weren't compared, so some of the difference between them may not be a coupling of the spins.", "With moments on an open 5f shell, the gap in r²SCAN+rVV10 was typically one to two thirds of HSE06's in our tests, both without spin–orbit coupling, which may narrow them.", "With spin–orbit coupling a gap in r²SCAN+rVV10 is usually too narrow, so it needn't be nearer the real one than the gap without."], "caution": "Some of these results are doubtful; see the notes after them.", "values": {"magnetic_order": "antiferromagnetic", "kind_of_order_is_decided_in_this_method": true, "net_moment_μB_per_formula_unit": 0.0, "site_moments_μB": {"Pa": [1.07, -1.07]}, "with_spin_orbit": {"sizes_of_spin_moments_μB": {"Pa": 0.97}}, "without_it_on_the_same_k_points": {"sizes_of_spin_moments_μB": {"Pa": 1.07}}, "list_of_orders": [{"order": "the ground state's order (spins opposed in all of the Pa–Pa pairs at 4.53 Å, all at 8.53 Å and half at 8.60 Å)", "energy_meV_per_magnetic_atom": -140}, {"order": "spins opposed in all of the Pa–Pa pairs at 4.53 Å, none at 8.53 Å and half at 8.60 Å", "energy_meV_per_magnetic_atom": -140}, {"order": "spins opposed in none of the Pa–Pa pairs at 4.53 Å, all at 8.53 Å and none at 8.60 Å", "energy_meV_per_magnetic_atom": -0.3}, {"order": "parallel spins", "energy_meV_per_magnetic_atom": 0}]}, "structure": {"cell": {"a": 16.629, "b": 4.58, "c": 8.457, "beta": 109.86}, "sites": [["Rb", "4i", 0.1374, 0, 0.565], ["Li", "4i", 0.3184, 0, 0.0121], ["Pa", "2a", 0, 0, 0], ["Te", "4i", 0.1959, 0, 0.1765], ["Te", "4i", 0.4846, 0, 0.2386]], "relaxed_in": "r²SCAN+rVV10", "starting_structure": "a calculated one from the Alexandria database"}, "ground_state": {"method": "r²SCAN+rVV10", "program": "dft", "energy_above_hull_meV_per_atom": 0}, "notes_on_the_results": {"notes": ["By their coarse meshes of k-points, the list's energies can be several meV off.", "Spins are opposed in all of the Pa–Pa pairs at 4.58 Å. The spins form alternating (1 1 −1) layers, 4.0 Å apart.", "This is the lowest state found from seven collinear starts. The list's distances and energies, per Pa, are from rougher runs with fewer k-points, on the structure relaxed from parallel spins. With the two compared states relaxed and with the full k-points, this state lies 130 meV per Pa below parallel spins. The list leaves out further states, from +0.8 up. In the list, the states at −0.3 and 0 are metals."]}}